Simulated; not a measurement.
{"formula": "Pb(OH)Cl", "space_group": "C2/m", "property": "point defect", "of": {"defect": "O vacancy"}, "method": {"name": "HSE06 supercell at one k-point, with the atoms held where r²SCAN+rVV10 left them after a search in PBEsol, and corrected for its size", "program": "VASP 6.6.1, with our DFT code for the band gap and the permittivities, and pydefect 0.10.1 for the correction", "known_error": "Seven anion vacancies' levels were 0.5 eV from measured ones on average."}, "notes": ["Charges from +4 to 0 were calculated, in a supercell of 64 atoms whose images lie 10.8 Å apart. There, at one mean-value k-point, away from Γ, VASP relaxed eleven defect structures with PBEsol, and then, with r²SCAN+rVV10, the best at each charge that the defect held. A relaxation stops, often at its first step in the second functional, once it is predicted to gain under 4 meV more in the first or 8 meV in the second, and that gain is counted. One that runs out of steps may have up to 50 meV left. The size correction (after Kumagai and Oba) uses a static permittivity of 15 to 27 by axis.", "In such a compound of Pb, HSE06's gap may be too wide as well as too narrow, and the levels' depths err with it.", "The remaining notes are on the crystal's structure and ground state.", "The gap in r²SCAN+rVV10 is typically 20 to 30% too narrow, by our tests.", "With spin–orbit coupling a gap in r²SCAN+rVV10 is usually too narrow, so it needn't be nearer the real one than the gap without."], "caution": "Some of these results are doubtful; see the notes after them.", "values": {"host_band_gap_eV": 3.78, "stable_charges": [2, 0], "further_charges_may_be_stable": true, "transition_levels": [{"charges": "+2/0", "above_valence_band_eV": 1.74, "below_conduction_band_eV": 2.05}]}, "structure": {"cell": {"a": 10.811, "b": 3.996, "c": 7.202, "beta": 117.46}, "sites": [["Pb", "4i", 0.1716, 0, 0.2379], ["O", "4i", 0.2002, 0, 0.5875], ["H", "4i", 0.1177, 0, 0.6078], ["Cl", "4i", 0.4334, 0, 0.1928]], "relaxed_in": "r²SCAN+rVV10", "starting_structure": "a measured one from the Crystallography Open Database"}, "ground_state": {"method": "r²SCAN+rVV10", "program": "our DFT code", "energy_above_hull_meV_per_atom": 0, "magnetic_order": "none"}, "repeats": [{"of": "the study of a defect in HSE06", "report": ["Our DFT code repeated one HSE06 run for each charge that counts, on the structure that was picked from VASP's runs, with its own PAW files. Counting from the valence-band top, it has (+2/0) at 1.72 eV (1.74 eV). VASP's values are in brackets. The gap, the step from the supercell's k-point to the true valence-band top and the permittivity weren't repeated. Our DFT code's orbitals weren't examined, so VASP's runs decide which states count.", "VASP finds no acceptor level, and the states that our DFT code repeated give none."], "run_times": {"this_calculation": ["Our DFT code, HSE06 single point, 4 runs (1 k-point): from 31 s (63 atoms) to 3.2 min (63 atoms, spin-polarised, charged cell) on 16 vCPUs (Intel Xeon), summing to 6.0 min.", "pydefect, finite-size charge corrections, 2 runs: 2 s each on 4 vCPUs (Intel Xeon).", "Our DFT code, r²SCAN+rVV10 single point with band energies (8 atoms, 144 k-points, bands at 26 k-points): 9 s on 4 vCPUs (Intel Xeon).", "Together these used 98 vCPU-minutes."]}}], "notes_on_the_results": {"notes": ["VASP then ran HSE06 on three of the defect's structures and on the perfect cell, with the atoms held. Those are the states that were stable in r²SCAN or might become so, and the hybrid hasn't tested any other charge. The valence-band top is the perfect cell's highest level, moved by r²SCAN's step from its k-point to the true top, and the gap of 3.8 eV is HSE06's by our DFT code. These values leave out spin–orbit coupling, which narrows the ground state's gap by 0.29 eV.", "As the Fermi level rises through the gap, the defect's charge goes from +2 to 0. (+2/0) lies 1.74 eV above the valence-band top and 2.05 eV below the conduction-band bottom. It takes more than one electron at once (negative U), and there the charge +1 lies 1.33 eV higher. No negative state was found to be stable in the gap.", "Counting from the valence-band top, the study from r²SCAN+rVV10's energies, in the same gap, has (+2/0) at 1.54 eV.", "At a charge of +2, one H atom nearby moves 2.4 Å away from the site, and then has 1 Cl at 1.41 Å. At a charge of 0, one H atom nearby moves 1.1 Å, into the empty site, and then has 3 Pb at 2.18 to 2.35 Å.", "No run was made at a negative charge, since the search stops where PBEsol shows no level of the defect's own for more electrons, so such a state isn't ruled out.", "At a charge of 0 it has in effect become H on O's site beside a vacancy of H. No barrier to that change was calculated, so a plain vacancy may persist, with other levels. Only the nearest neighbours are listed, so longer bonds may be left out."]}, "run_times": {"this_property": ["Our DFT code, r²SCAN single point, 2 runs (8 atoms): 6 s (72 k-points) and 9 s (288 k-points) on 4 vCPUs (AMD EPYC).", "Our DFT code, r²SCAN single point with band energies, 3 runs (8 atoms, 72 k-points): from 7 s (bands at 29 k-points) to 11 s (bands at 150 k-points) on 4 vCPUs (AMD EPYC), summing to 25 s.", "Our DFT code, HSE06 single point with band energies (8 atoms, 36 k-points, bands at 2 k-points): 16 s on 16 vCPUs (AMD EPYC).", "Our DFT code, r²SCAN single point with band energies (8 atoms, 144 k-points, bands at 4 k-points): 9 s on 4 vCPUs (AMD EPYC).", "Our DFT code, r²SCAN DFPT Γ-point phonons, permittivity and Born charges with their ground state (8 atoms, 72 k-points, further k-points of its own for the field's response): 15 s on 16 vCPUs (AMD EPYC).", "Our DFT code, r²SCAN DFPT Γ-point phonons with their ground state (8 atoms, 288 k-points): 18 s on 16 vCPUs (AMD EPYC).", "pydefect, finite-size charge corrections, 13 runs: 2 to 3 s each on 4 vCPUs, summing to 29 s.", "Its runs, timed or not, include those on the perfect crystal, and the semilocal search for the defect's structures."]}}